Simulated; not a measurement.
{"formula": "Co2Si3", "space_group": "P-4c2", "property": "phonon spectrum", "method": {"name": "harmonic phonons by finite displacements in r²SCAN", "program": "13 for the dynamical matrices, with our own scripts for the force constants, their interpolation and the sums", "known_error": "In our tests of r²SCAN, 11 of 136 crystals with a measured structure had an imaginary mode, and in 7 crystals whose lowest mode was at 20i to 73i cm⁻¹, VASP's lay within 9 cm⁻¹ of it. Those tests had phonopy's usual interpolation, and not this one, which hasn't been tested against measurement. It's least sure for the softest sound waves, which it can make too stiff or too soft, above all in layers, chains or molecules."}, "notes": ["The force constants are from frozen waves at 6 distinct wavevectors, on a superlattice that is at least 10 Å across.", "The electrons are smeared by 0.15 eV, which weakens any anomaly that comes from the Fermi surface.", "The zone's boundary is listed only where a wave doubles the cell.", "The k-points can move a metal's low modes far: in our tests a denser mesh raised one by half in one metal, and made a large imaginary one real in another.", "The spectrum is that of this magnetic state, and weak moments that the real metal lacks could hide an instability.", "A negative frequency is an imaginary one.", "The remaining notes are on the crystal's structure and ground state.", "A real form can lie above another if it is made at high pressure or temperature. DFT can also misrank two forms, as r²SCAN puts rutile above anatase, and hcp Co above bcc.", "r²SCAN puts the magnetic metals Cr, Fe and Co too low in energy beside many of their compounds, so one that has been made can seem unstable, most of all where that element is among its competing phases."], "caution": "Some of these results are doubtful; see the notes after them.", "structure": {"cell": {"a": 5.349, "c": 8.336}, "sites": [["Co", "2a", 0, 0, 0.25], ["Co", "2d", 0.5, 0.5, 0], ["Co", "4i", 0, 0.5, 0.1304], ["Si", "4e", 0.3276, 0.3276, 0.25], ["Si", "8j", 0.152, 0.3007, 0.9057]], "relaxed_in": "r²SCAN", "starting_structure": "a calculated one from the Materials Project"}, "values": {"has_imaginary_modes": true, "most_imaginary_frequency_cm-1": -131, "most_imaginary_at": "M", "highest_frequency_cm-1": 469, "optical_frequencies_at_gamma_cm-1": [-53, -53, 71, 71, 95, 95, 113, 115, 115, 124, 139, 149, 149, 164, 164, 172, 172, 179, 184, 188, 193, 193, 200, 216, 219, 224, 224, 231, 233, 251, 251, 271, 287, 287, 289, 293, 296, 296, 302, 311, 322, 330, 330, 337, 337, 410, 410, 414, 425, 439, 441, 442, 445, 446, 446, 468, 468], "frequencies_at_zone_boundary_cm-1": {"M": [-131, -93, -93, -78, 38, 49, 49, 51, 80, 108, 108, 111, 122, 131, 134, 139, 139, 158, 187, 188, 188, 197, 197, 197, 203, 204, 204, 210, 214, 228, 229, 229, 233, 240, 255, 255, 268, 291, 291, 299, 309, 320, 320, 325, 325, 330, 330, 331, 412, 416, 417, 417, 421, 430, 445, 445, 451, 451, 461, 464], "A": [-120, -120, -82, -82, -81, -81, 0, 0, 118, 118, 120, 120, 131, 131, 146, 146, 152, 152, 166, 166, 181, 181, 185, 185, 196, 196, 219, 219, 219, 219, 237, 237, 247, 247, 252, 252, 281, 281, 290, 290, 322, 322, 322, 322, 324, 324, 330, 330, 415, 415, 418, 418, 423, 423, 445, 445, 451, 451, 464, 464], "X": [-70, -48, -38, 26, 49, 59, 87, 110, 113, 113, 120, 121, 125, 132, 134, 138, 158, 159, 161, 172, 175, 182, 183, 184, 191, 211, 213, 213, 216, 221, 222, 241, 251, 259, 260, 264, 273, 278, 294, 296, 305, 309, 313, 322, 323, 328, 332, 332, 408, 410, 419, 424, 433, 433, 434, 445, 451, 460, 460, 461], "R": [-63, -63, -58, -58, 74, 74, 94, 94, 95, 95, 119, 119, 137, 137, 147, 147, 154, 154, 176, 176, 178, 178, 187, 187, 200, 200, 203, 203, 226, 226, 232, 232, 250, 250, 264, 264, 276, 276, 289, 289, 310, 310, 318, 318, 326, 326, 332, 332, 404, 404, 423, 423, 433, 433, 442, 442, 455, 455, 460, 460], "Z": [-55, -55, -46, -46, 74, 74, 110, 110, 119, 119, 126, 126, 134, 134, 154, 154, 156, 156, 162, 162, 170, 170, 180, 180, 196, 196, 210, 210, 229, 229, 235, 235, 259, 259, 262, 262, 284, 284, 295, 295, 314, 314, 314, 314, 325, 325, 341, 341, 412, 412, 417, 417, 437, 437, 444, 444, 447, 447, 469, 469]}, "dispersion_cm-1": {"(ζ, 0, 0)": {"ζ = 0": [-53, -53, 0, 0, 0, 71, 71, 95, 95, 113, 115, 115, 124, 139, 149, 149, 164, 164, 172, 172, 179, 184, 188, 193, 193, 200, 216, 219, 224, 224, 231, 233, 251, 251, 271, 287, 287, 289, 293, 296, 296, 302, 311, 322, 330, 330, 337, 337, 410, 410, 414, 425, 439, 441, 442, 445, 446, 446, 468, 468], "ζ = 1/4*": [-60, -55, -17, 51, 67, 68, 76, 98, 99, 104, 110, 129, 131, 138, 141, 148, 159, 164, 167, 169, 172, 176, 182, 189, 198, 204, 207, 217, 220, 224, 226, 241, 246, 252, 270, 275, 277, 284, 296, 297, 300, 309, 310, 322, 325, 329, 335, 335, 406, 409, 421, 425, 435, 436, 440, 445, 448, 450, 465, 465], "ζ = 5/12*": [-72, -46, -26, 24, 47, 76, 86, 101, 111, 112, 115, 124, 127, 134, 136, 138, 157, 159, 162, 174, 175, 181, 181, 187, 191, 211, 211, 216, 217, 220, 222, 240, 251, 256, 263, 266, 272, 279, 295, 296, 304, 309, 312, 322, 323, 328, 332, 333, 408, 409, 420, 424, 433, 433, 436, 445, 450, 457, 462, 462], "ζ = 1/2": [-70, -48, -38, 26, 49, 59, 87, 110, 113, 113, 120, 121, 125, 132, 134, 138, 158, 159, 161, 172, 175, 182, 183, 184, 191, 211, 213, 213, 216, 221, 222, 241, 251, 259, 260, 264, 273, 278, 294, 296, 305, 309, 313, 322, 323, 328, 332, 332, 408, 410, 419, 424, 433, 433, 434, 445, 451, 460, 460, 461]}, "(ζ, ζ, 0)": {"ζ = 0": [-53, -53, 0, 0, 0, 71, 71, 95, 95, 113, 115, 115, 124, 139, 149, 149, 164, 164, 172, 172, 179, 184, 188, 193, 193, 200, 216, 219, 224, 224, 231, 233, 251, 251, 271, 287, 287, 289, 293, 296, 296, 302, 311, 322, 330, 330, 337, 337, 410, 410, 414, 425, 439, 441, 442, 445, 446, 446, 468, 468], "ζ = 1/4*": [-86, -65, -63, -10, 65, 70, 83, 85, 104, 105, 111, 115, 132, 141, 145, 151, 154, 154, 166, 173, 175, 179, 191, 193, 196, 205, 206, 214, 216, 220, 232, 234, 242, 254, 266, 269, 270, 286, 287, 299, 308, 310, 314, 323, 323, 328, 333, 335, 406, 413, 418, 424, 430, 432, 443, 445, 447, 455, 459, 466], "ζ = 1/2": [-131, -93, -93, -78, 38, 49, 49, 51, 80, 108, 108, 111, 122, 131, 134, 139, 139, 158, 187, 188, 188, 197, 197, 197, 203, 204, 204, 210, 214, 228, 229, 229, 233, 240, 255, 255, 268, 291, 291, 299, 309, 320, 320, 325, 325, 330, 330, 331, 412, 416, 417, 417, 421, 430, 445, 445, 451, 451, 461, 464]}, "(0, 0, ζ)": {"ζ = 0": [-53, -53, 0, 0, 0, 71, 71, 95, 95, 113, 115, 115, 124, 139, 149, 149, 164, 164, 172, 172, 179, 184, 188, 193, 193, 200, 216, 219, 224, 224, 231, 233, 251, 251, 271, 287, 287, 289, 293, 296, 296, 302, 311, 322, 330, 330, 337, 337, 410, 410, 414, 425, 439, 441, 442, 445, 446, 446, 468, 468], "ζ = 1/4*": [-55, -55, -32, -32, 67, 72, 72, 107, 107, 119, 119, 122, 124, 144, 144, 146, 159, 159, 172, 172, 175, 181, 181, 192, 195, 195, 213, 213, 226, 226, 234, 234, 253, 253, 274, 274, 275, 289, 293, 300, 306, 306, 312, 318, 328, 328, 339, 340, 411, 411, 415, 422, 437, 439, 444, 445, 445, 447, 468, 468], "ζ = 3/8*": [-56, -56, -42, -42, 73, 73, 93, 115, 115, 119, 123, 123, 137, 138, 138, 153, 157, 157, 169, 170, 170, 170, 180, 184, 196, 196, 211, 211, 228, 228, 235, 235, 256, 256, 267, 267, 280, 288, 294, 297, 312, 312, 313, 316, 326, 326, 340, 341, 411, 411, 415, 419, 437, 438, 444, 444, 446, 447, 469, 469], "ζ = 1/2": [-55, -55, -46, -46, 74, 74, 110, 110, 119, 119, 126, 126, 134, 134, 154, 154, 156, 156, 162, 162, 170, 170, 180, 180, 196, 196, 210, 210, 229, 229, 235, 235, 259, 259, 262, 262, 284, 284, 295, 295, 314, 314, 314, 314, 325, 325, 341, 341, 412, 412, 417, 417, 437, 437, 444, 444, 447, 447, 469, 469]}}, "density_of_states": {"bin_width_cm-1": 25, "percent_of_modes": [1, 2, 2, 2, 7, 7, 6, 9, 7, 6, 6, 6, 8, 5, 0, 0, 7, 8, 5], "percent_imaginary": 6.3}, "mean_frequency_cm-1": null, "zero_point_energy_meV_per_atom": null, "vibrational_entropy_J_per_K_mol_atoms": null, "isochoric_heat_capacity_J_per_K_mol_atoms": null}, "ground_state": {"method": "r²SCAN", "program": "our DFT code", "energy_above_hull_meV_per_atom": 264, "magnetic_order": "ferromagnetic"}, "notes_on_the_results": {"notes": ["For the interpolation, each force constant is shared among its pair's periodic images, with weights that fall as the seventh power of their distance, and the shares are then adjusted to meet Born and Huang's conditions of rotational invariance and zero stress. That leaves the modes at the superlattice's own wavevectors as they were calculated.", "The structure was relaxed with older ones.", "The imaginary modes weren't calculated again with more k-points, although too few can make one where the bands are steep.", "There are imaginary modes at 6 of the 6 wavevectors that were calculated. The lowest calculated mode is 131i cm⁻¹ at M. It has 72% of its kinetic energy on Co and 28% on Si. Co moves furthest. So in r²SCAN the crystal would distort at 0 K, but that functional can invent such a mode in a magnetic metal. In our test it gave a stable ferromagnet (hcp Co) a mode of about 250i cm⁻¹ in two codes, where PBEsol has a real one at 266 cm⁻¹.", "The sums over the modes don't count as values, since they need every mode to be real. With every imaginary mode, which is 6.3% of all, taken as a real one of the same size, the sums over the zone give a mean frequency of 243 cm⁻¹, a zero-point energy of 45.3 meV per atom, and at 298 K an entropy of 27.2 and a heat capacity of 21.8 J/(K·mol of atoms). The lowest gap in the spectrum runs from 341 to 404 cm⁻¹.", "The forces are those of its calculated ferromagnetic order at 0 K.", "The dispersion's lines are in the reciprocal axes of the conventional cell, and run from Γ up to the wave that doubles the primitive cell. A point with * is interpolated, which is least sure for the lowest branches, and can make a real mode imaginary, or an imaginary one real.", "The remaining notes are on the crystal's structure and ground state.", "Another structure of this formula, one from OQMD in space group P-3m1, lies 204 meV per atom below the crystal.", "DFT often gives a metal weak moments that the real one lacks, so this one's may not be real."]}, "run_times": {"this_property": ["Our DFT code, r²SCAN single point, 73 runs (spin-polarised): from 48 s (20 atoms, 256 k-points) to 11 min (40 atoms, 128 k-points) on 16 vCPUs, summing to 4.9 h.", "Our DFT code, r²SCAN single point, 2 runs (20 atoms, 256 k-points, spin-polarised): 68 s to 7.6 min each on 8 vCPUs.", "phonopy, phonon spectrum and thermal properties from given force constants, 2 runs (20 atoms): 2 to 4 s each on 1 vCPU (Intel Xeon).", "phonopy, phonon density of states from given force constants (20 atoms): 1 s on 1 vCPU (Intel Xeon).", "phonopy, phonon dispersion from given force constants (20 atoms): 1 s on 1 vCPU (Intel Xeon).", "Together these used 79 vCPU-hours."]}}